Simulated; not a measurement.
{"formula": "K2SrP4O12", "space_group": "I-4", "property": "effective masses", "method": {"name": "r²SCAN without spin–orbit coupling or phonons, as the bare bands' conductivity masses, averaged over each edge's carriers at 300 K", "program": "The DFT code and BoltzTraP2 26.3.1"}, "notes": ["A carrier's mass is the harmonic mean over directions.", "The distance to the next band is the least at one k-point, among the states within 0.1 eV of the edge.", "Coordinates of k are in the reciprocal axes of the conventional cell.", "The remaining notes are on the crystal's structure and ground state.", "The gap in r²SCAN is typically 20 to 30% too narrow, by our tests."], "caution": "Some of these results are doubtful; see the notes after them.", "structure": {"cell": {"a": 7.441, "c": 10.164}, "sites": [["K", "4e", 0, 0, 0.1737], ["Sr", "2c", 0, 0.5, 0.25], ["P", "8g", 0.1586, 0.2193, 0.5338], ["O", "8g", 0.0535, 0.8045, 0.5651], ["O", "8g", 0.1134, 0.6926, 0.0415], ["O", "8g", 0.1887, 0.7521, 0.3369]], "relaxed_in": "r²SCAN", "starting_structure": "a measured one from the Crystallography Open Database"}, "values": {"electron_mass_mₑ": 0.54, "electron_masses_by_direction_mₑ": {"in the ab plane": 0.53, "along c": 0.57}, "electron_density_of_states_mass_mₑ": 0.53, "effective_density_of_conduction_states_at_300_K_per_cm3": 9.8e+18, "conduction_bottom_at": "Γ", "distance_to_the_next_conduction_band_eV": 1.93, "hole_mass_mₑ": 22, "hole_masses_by_direction_mₑ": {"in the ab plane": 32, "along c": 13}, "hole_density_of_states_mass_mₑ": 24, "effective_density_of_valence_states_at_300_K_per_cm3": 3e+21, "valence_top_at": "zone-boundary point k = (0.5, 0.5, 0.5)", "distance_to_the_next_valence_band_eV": 0.01}, "ground_state": {"method": "r²SCAN", "program": "dft", "energy_above_hull_meV_per_atom": 0, "magnetic_order": "none"}, "notes_on_the_results": {"on_the_method": {"known_error": "We have no test on bands as narrow as its holes', whose masses depend strongly on the functional, and whose real carriers often hop as small polarons, while in our tests the electrons' masses of 12 semiconductors were 8% off HSE06's."}}, "run_times": {"this_property": ["r²SCAN single point with band energies (19 atoms, 45 k-points, bands at 32 k-points): 18 s on 4 vCPUs (AMD EPYC).", "r²SCAN single point with band energies, 4 runs (19 atoms, 45 k-points): from 23 s (bands at 205 k-points) to 56 s (bands at 320 k-points) on 16 vCPUs (AMD EPYC), summing to 2.5 min.", "BoltzTraP2, band interpolation and Boltzmann transport (19 atoms, 9 bands, 292 irreducible k-points): 6 s on 4 vCPUs (AMD EPYC).", "Together these used 42 vCPU-minutes."]}}